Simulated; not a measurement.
{"formula": "NbFeB", "space_group": "Pnma", "property": "magnetic ground state among collinear orders", "method": {"name": "r²SCAN", "program": "dft", "known_error": "On metals of V to Ni other than oxides and halides in our tests, it told rightly whether a magnet has a net moment or is an antiferromagnet in 82 of 96, made strong magnets' net moments 14% too large on average, and gave moments to 13 of 22 that have no magnetic order. Its competing phases and elements may have used any of our builds. Put on one zero, their energies agreed within 0.13 meV per atom in nine of ten, but about one magnetic run in fifty ended in another state."}, "notes": ["The moments are spins alone, and a site's is that within a sphere whose radius is about 0.4 of its atom's shortest bond.", "Moments that are too large can reverse the polarisation's sign, as they do in iron.", "r²SCAN puts the magnetic metals Cr, Fe and Co too low in energy beside many of their compounds, so one that has been made can seem unstable, most of all where that element is among its competing phases.", "In our tests r²SCAN made most magnetic metals' net moments too large, a few by over half. A weak moment can be several times too large, and even a large one may not be real."], "caution": "Some of these results are doubtful; see the notes after them.", "structure": {"cell": {"a": 5.954, "b": 3.215, "c": 7.062}, "sites": [["Nb", "4c", 0.0353, 0.25, 0.174], ["Fe", "4c", 0.137, 0.25, 0.5566], ["B", "4c", 0.2623, 0.25, 0.8696]], "relaxed_in": "r²SCAN", "starting_structure": "a calculated one from the Open Quantum Materials Database"}, "values": {"magnetic_order": "ferromagnetic", "kind_of_order_is_decided_in_this_method": true, "net_moment_μB_per_formula_unit": 1.94, "magnetisation_T": 0.67, "site_moments_μB": {"Nb": -0.06, "Fe": 2.06, "B": -0.05}, "spin_polarisation_at_fermi_level_percent": -18, "list_of_orders": [{"order": "parallel spins", "energy_meV_per_magnetic_atom": 0}, {"order": "spins opposed in none of the Fe–Fe pairs at 2.43 Å, all at 4.04 Å and all at 5.25 Å", "energy_meV_per_magnetic_atom": 43}, {"order": "spins opposed in none of the Fe–Fe pairs at 2.43 Å, half at 4.04 Å and half at 5.25 Å", "energy_meV_per_magnetic_atom": 58}, {"order": "spins opposed in half of the Fe–Fe pairs at 2.43 Å, none at 4.04 Å and none at 5.25 Å", "energy_meV_per_magnetic_atom": 189}, {"order": "spins opposed in all of the Fe–Fe pairs at 2.43 Å, all at 4.04 Å and all at 5.25 Å", "energy_meV_per_magnetic_atom": 190}]}, "ground_state": {"method": "r²SCAN", "program": "dft", "energy_above_hull_meV_per_atom": 55}, "notes_on_the_results": {"notes": ["By their coarse meshes of k-points, the list's energies can be several meV off.", "The polarisation is averaged over about 0.1 eV, and is negative since it favours the minority spin.", "This is the lowest state found from 19 collinear starts. The list's distances and energies, per Fe, are from rougher runs with fewer k-points, on the structure relaxed from parallel spins. With the two compared states relaxed and with the full k-points, the best other state lies 39 meV per Fe higher. The list leaves out further states, from +201 up."]}}